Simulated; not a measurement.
{"formula": "CsAg5Te3", "space_group": "P4_2/mnm", "property": "a calculation that gave no result", "of": "the gap in a hybrid that is tuned to an exact condition in this crystal", "method": {"name": "an optimally tuned hybrid, starting from the crystal as relaxed in r²SCAN+rVV10", "program": "Our DFT code; Quantum ESPRESSO 7.5 and the patched development version 8.0dev_s227 for the tuning; Wannier90 4.0.3", "in_general": "It is a PBE-based variant of Wing et al.'s hybrid (arXiv:2012.03278). Exact exchange has a share 1/ε∞ at long range. At short range it is tuned until removing an electron from a valence Wannier function costs its level's depth. Elements beyond Ni bring spin–orbit coupling. On 16 simple solids' measured cells, ours missed measured gaps by 0.13 eV on average, 0.4 at worst, allowing for omitted zero-point motion. Quantum ESPRESSO gives the energies, Wannier90 the function, pydefect the images' term and our DFT code the bands. Our own scripts find the share and the function's level and spread, and take spin–orbit coupling and off-mesh edges from a simpler hybrid."}, "notes": ["Its times may leave out other runs that it had begun."], "structure": {"cell": {"a": 14.619, "c": 4.547}, "sites": [["Cs", "4f", 0.1114, 0.1114, 0], ["Ag", "4g", 0.1802, 0.8198, 0], ["Ag", "8i", 0.0143, 0.3977, 0], ["Ag", "8i", 0.211, 0.415, 0], ["Te", "4f", 0.3998, 0.3998, 0], ["Te", "8i", 0.1765, 0.6146, 0]], "relaxed_in": "r²SCAN+rVV10", "starting_structure": "a measured one from the Crystallography Open Database"}, "notes_on_the_results": {"notes": ["The electrons did not reach self-consistency in the tuning's supercell."]}, "run_times": {"this_calculation": ["Quantum ESPRESSO and Wannier90, range-separated hybrid ΔSCF removal energy of a Wannier function, from a neutral and a charged supercell, with its SCF unconverged (reduced cutoffs): 13 h on 16 vCPUs (Intel Xeon).", "Quantum ESPRESSO and Wannier90, range-separated hybrid ΔSCF removal energy of a Wannier function, from a neutral and a charged supercell, unfinished (reduced cutoffs): 3.2 h on 16 vCPUs (Intel Xeon)."]}}